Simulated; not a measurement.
{"formula": "Sr2ZnWO6", "space_group": "P2_1/c", "property": "refractive index and optical absorption", "method": {"name": "r²SCAN by independent particles, moved to HSE06's gap, without excitons, local fields, phonons or spin–orbit coupling", "program": "dft", "known_error": "In our tests on 54 crystals with direct gaps over 1.2 eV, it missed the refractive index measured below the gap by 3% on average, while Abbe numbers were about a quarter too high, and absorption near the edge was often only half the measured."}, "notes": ["If p, d or f levels of W form a band edge, spin–orbit coupling mixes them, which can brighten a weak or forbidden transition, though not one that parity forbids.", "The onsets share the error of HSE06's gap. In our tests on 35 oxides of early transition metals to which it gave over 4 eV, HSE06's gap was always wider than the measured one, mostly an edge of absorption, by 1.0 eV on average.", "Coordinates of k are in the reciprocal axes of the conventional cell.", "The remaining notes are on the crystal's structure and ground state.", "In a wide-gap oxide of Ti, V, Nb, Ta, Mo or W, the gap in r²SCAN is typically 0 to 15% below the measured edge of absorption, by our tests.", "With spin–orbit coupling a gap in r²SCAN is usually too narrow, so it needn't be nearer the real one than the gap without."], "caution": "Some of these results are doubtful; see the notes after them.", "values": {"refractive_index_at_long_wavelengths": 2.08, "electronic_permittivity": 4.33, "refractive_index_at_589_nm": 2.14, "birefringence_at_long_wavelengths": 0.008, "birefringence_at_589_nm": 0.008, "abbe_number": 28, "onset_of_direct_absorption_at_1_per_μm_eV": 4.8, "onset_above_band_gap_eV": 0.2, "onset_of_direct_absorption_at_10_per_μm_eV": 4.91, "direct_absorption_at_589_nm_per_μm": 0, "efficiency_of_an_ideal_solar_cell_0.5_μm_thick_by_direct_absorption_percent": 0.0}, "structure": {"cell": {"a": 5.627, "b": 5.607, "c": 9.713, "beta": 125.35}, "sites": [["Sr", "4e", 0.2524, 0.017, 0.7495], ["Zn", "2a", 0, 0, 0], ["W", "2d", 0.5, 0, 0.5], ["O", "4e", 0.2077, 0.0063, 0.2609], ["O", "4e", 0.2666, 0.7173, 0.0273], ["O", "4e", 0.3125, 0.2373, 0.0279]], "relaxed_in": "r²SCAN", "starting_structure": "a measured one from the Crystallography Open Database"}, "ground_state": {"method": "r²SCAN", "program": "dft", "energy_above_hull_meV_per_atom": 0, "magnetic_order": "none"}, "notes_on_the_results": {"notes": ["Every transition is moved up by 1.16 eV, which makes the least direct gap 4.77 eV, as in HSE06. The band gap in HSE06 is 4.61 eV, and without phonons nothing is absorbed between the two.", "The transition across r²SCAN's least direct gap, at the zone-boundary point k = (0.5, 0, 0), is weak: its Kane energy 2|p|²/m is 0.87 eV, as a mean over polarisations. Several states lie at each end, and the Kane energy is summed over those at one end. The first transition at that point whose mean Kane energy is 1 eV or more lies 0.18 eV higher.", "The polarisations' onsets lie close together: their spread, from where one reaches 1 per μm to where all do, is 0.06 eV.", "Up to 12 eV, the mean ε₂, smoothed, has peaks of 7.7 at 6.3 eV and 4.3 at 11.3 eV.", "Spin–orbit coupling, which is left out, narrows the least direct gap by 0.14 eV, and may move the onsets by as much."]}, "run_times": {"this_property": ["HSE06 single point with band energies (20 atoms, 24 k-points, bands at 6 k-points): 29 s on 16 vCPUs (AMD EPYC).", "r²SCAN single point with independent-particle optics, 2 runs (20 atoms, 72 k-points): 30 s (1 k-point for the optics, 64 empty bands) and 6.9 min (86 empty bands) on 4 vCPUs (AMD EPYC).", "Together these used 37 vCPU-minutes."]}}